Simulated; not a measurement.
{"formula": "Sr2Pb3O8", "space_group": "C2/m", "property": "refractive index and optical absorption", "method": {"name": "r²SCAN by independent particles, moved to HSE06's gap, without excitons, local fields, phonons or spin–orbit coupling", "program": "dft", "known_error": "In our tests on 54 crystals with direct gaps over 1.2 eV, it missed the refractive index measured below the gap by 3% on average, while Abbe numbers were about a quarter too high, and absorption near the edge was often only half the measured."}, "notes": ["If p, d or f levels of Pb form a band edge, spin–orbit coupling mixes them, which can brighten a weak or forbidden transition, though not one that parity forbids, and can shrink the spread between polarisations.", "The onsets share the error of HSE06's gap. In our tests on 150 semiconductors to which it gave 1 to 4 eV, HSE06 missed the measured gap by 0.3 eV on average, and was up to about 1 eV too narrow in ionic ones.", "The remaining notes are on the crystal's structure and ground state.", "The gap in r²SCAN is typically 20 to 30% too narrow, by our tests."], "values": {"refractive_index_at_long_wavelengths": 2.03, "electronic_permittivity": 4.14, "refractive_index_at_589_nm": 2.13, "refractive_index_at_589_nm_by_polarisation": {"nearly perpendicular to the bc plane": 2.1, "at 5° from c": 2.14, "along b": 2.15}, "birefringence_at_long_wavelengths": 0.058, "birefringence_at_589_nm": 0.052, "abbe_number": null, "onset_of_direct_absorption_at_1_per_μm_eV": 2.83, "onset_above_band_gap_eV": 0.38, "onset_of_direct_absorption_at_10_per_μm_eV": 3.5, "direct_absorption_at_589_nm_per_μm": 0, "efficiency_of_an_ideal_solar_cell_0.5_μm_thick_by_direct_absorption_percent": 5.7}, "structure": {"cell": {"a": 12.071, "b": 6.727, "c": 5.626, "beta": 110.95}, "sites": [["Sr", "4i", 0.2805, 0, 0.8421], ["Pb", "2a", 0, 0, 0], ["Pb", "4h", 0, 0.2614, 0.5], ["O", "4i", 0.1014, 0, 0.4149], ["O", "4i", 0.3902, 0, 0.5459], ["O", "8j", 0.1085, 0.2184, 0.8975]], "relaxed_in": "r²SCAN", "starting_structure": "a calculated one from the Alexandria database"}, "ground_state": {"method": "r²SCAN", "program": "dft", "energy_above_hull_meV_per_atom": 0, "magnetic_order": "none"}, "notes_on_the_results": {"notes": ["Every transition is moved up by 0.79 eV, which makes the least direct gap 2.64 eV, as in HSE06. The band gap in HSE06 is 2.45 eV, and without phonons nothing is absorbed between the two.", "The transition across r²SCAN's least direct gap, at Γ, is forbidden or nearly so: its Kane energy 2|p|²/m is under 0.01 eV. The first transition at that point whose mean Kane energy is 1 eV or more lies 0.16 eV higher.", "Some polarisation reaches 1 per μm at 2.81 eV, and at 2.97 eV all of them do, a spread of 0.16 eV. The first polarisation lies at 54° from c and the last at 33° from c, 87° apart.", "Up to 10 eV, the mean ε₂, smoothed by 0.1 eV, has peaks of 4.5 at 7.1 eV and 5.5 at 8.3 eV.", "The mean index rises by 0.0969 from 656 to 486 nm, for an Abbe number of 11.7, which doesn't count, since the crystal absorbs at or near those wavelengths.", "Sunlight (AM1.5G) offers 6.9 mA/cm² above the band gap of 2.45 eV, of which a film 500 nm thick on a mirror, with no reflection at its front, absorbs 2.9 by direct transitions. With only the radiative loss of a perfect absorber with that gap, a film's efficiency would be 5.7%."]}, "run_times": {"this_property": ["HSE06 single point with band energies (13 atoms, 48 k-points, bands at 4 k-points): 20 s on 16 vCPUs (Intel Xeon 6975P-C).", "r²SCAN single point with independent-particle optics (13 atoms, 105 k-points, 109 bands, k·p interpolation between the k-points): 60 s on 4 vCPUs (Intel Xeon).", "r²SCAN single point with independent-particle optics (13 atoms, 105 k-points, 1 k-point for the optics, 30 empty bands): 31 s on 4 vCPUs (Intel Xeon).", "Together these used 11 vCPU-minutes."]}}